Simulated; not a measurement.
{"formula": "MgTiO3", "space_group": "R3c", "property": "surface energy and band edges", "of": {"face": "(1 1 -2 0)", "termination": "O, with O at 0.10 Å and O at 0.32 Å beneath it as cut"}, "method": {"name": "r²SCAN on a slab, with HSE06 for the band edges that are marked so", "program": "dft", "known_error": "In our tests on ten faces, ionisation energies were on average 0.4 eV off in HSE06 and 0.8 in r²SCAN, and up to 1.1 and 1.7 too low (MgO), and seven faces' affinities 0.3 and 0.4 eV off on average, and up to 0.9 and 1.2; the surface energy is untested."}, "notes": ["The band edges are the crystal's own, and leave out the face's states in the gap.", "The cut breaks 9.9 Mg–O (2.05 to 2.14 Å) and 9.9 Ti–O (1.85 to 2.14 Å) bonds per nm², for the two new faces together.", "The slab is bare and stoichiometric. A learned potential (PET-OMat) chose its cut and starting positions, from which r²SCAN relaxed it, with its middle held. A reconstruction may have been missed.", "The remaining notes are on the crystal's structure and ground state.", "In a wide-gap oxide of Ti, V, Nb, Ta, Mo or W, the gap in r²SCAN is typically 0 to 15% below the measured edge of absorption, by our tests."], "caution": "The crystal's structure or ground state is in some doubt; see the notes after the results.", "values": {"surface_energy_J_per_m2": 1.55, "ionisation_energy_eV": 7.66, "electron_affinity_eV": 3.76, "ionisation_energy_hse06_eV": 8.39, "electron_affinity_hse06_eV": 3.28, "gap_at_face_eV": 3.54, "filled_surface_states_above_valence_top_eV": 0.36, "tensile_surface_stress_averaged_over_directions_N_per_m": 0.8, "outer_atoms_move_out_from_slab_middle_A": {"O": -0.08}}, "structure": {"cell": {"a": 5.069, "c": 13.743}, "sites": [["Mg", "6a", 0, 0, 0], ["Ti", "6a", 0, 0, 0.2141], ["O", "18b", 0.0425, 0.3465, 0.2734]], "relaxed_in": "r²SCAN", "starting_structure": "a calculated one from the Materials Cloud three-dimensional crystals database, as copied in the data set Massive Atomic Diversity", "slab": {"atoms": 70, "thickness_A": 17.7, "surface_cell": {"a": 5.44, "b": 7.43, "gamma": 84.5}}}, "ground_state": {"method": "r²SCAN", "program": "dft", "energy_above_hull_meV_per_atom": 21, "magnetic_order": "none"}, "notes_on_the_results": {"notes": ["Another cut of this face gives 1.59 J/m².", "The remaining notes are on the crystal's structure and ground state.", "The crystal lies 21 meV per atom above another structure of this formula, a measured one (COD 9003758) in space group R-3."]}, "run_times": {"this_property": ["The learned potential PET-OMat, screening and relaxations of candidate slabs, 5 runs (at most 128 atoms): from 77 s (1 face) to 8.7 min (13 faces) on 16 vCPUs (AMD EPYC), summing to 15 min.", "r²SCAN relaxation in a fixed cell, 4 runs (9 k-points, cell with vacuum): from 97 s (50 atoms, 6 steps) to 4.1 min (70 atoms, 8 steps) on 16 vCPUs (AMD EPYC), summing to 10 min.", "r²SCAN single point, 19 runs: from 23 s (10 atoms, 1,815 k-points) to 42 min (120 atoms, 49 k-points, cell with vacuum) on 16 vCPUs (AMD EPYC), summing to 97 min.", "r²SCAN single point, 8 runs: from 6 s (10 atoms, 96 k-points) to 59 s (50 atoms, 6 k-points, cell with vacuum) on 4 vCPUs (AMD EPYC), summing to 3.4 min.", "r²SCAN single point with band energies, 2 runs (70 atoms, 12 k-points, bands at 29 k-points, cell with vacuum): 3.3 to 4.1 min each on 16 vCPUs (AMD EPYC).", "r²SCAN single point with band energies (10 atoms, 4×4×4 k-mesh, bands at 1 k-point): 4 s on 4 vCPUs (AMD EPYC).", "HSE06 single point with band energies (10 atoms, 4×4×4 k-mesh, bands at 4 k-points): 13 s on 16 vCPUs (AMD EPYC).", "HSE06 single point, 2 runs (50 atoms, 6 k-points, cell with vacuum): 6.5 to 7.0 min each on 16 vCPUs (AMD EPYC).", "Together these used 38 vCPU-hours.", "These runs were for 7 cuts of its faces together."]}}